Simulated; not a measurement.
{"formula": "SrCaMgZn", "space_group": "F-43m", "property": "plasma frequency and Fermi velocity", "method": {"name": "r²SCAN", "program": "The DFT code and BoltzTraP2 26.3.1", "known_error": "In our tests on 28 metals, its plasma frequencies missed the measured ones by 13% in the median and were mostly too high, most of all in the magnets Fe and FeSn, at 1.7 and 2.6 times the measured."}, "notes": ["BoltzTraP2 interpolated the bands from 72 irreducible k-points. The sums over the Fermi surface are at 300 K, without spin–orbit coupling. The plasma frequency is Drude's, unscreened. All electrons are taken to have one mean free path λ, which isn't calculated. Correlations that make electrons heavier are left out."], "values": {"plasma_frequency_eV": 4.82, "rms_fermi_velocity_1e5_m_per_s": 5.8, "resistivity_times_mean_free_path_1e-16_ohm_m2": 13.1}, "structure": {"cell": {"a": 7.858}, "sites": [["Sr", "4a", 0, 0, 0], ["Ca", "4b", 0.5, 0.5, 0.5], ["Mg", "4c", 0.25, 0.25, 0.25], ["Zn", "4d", 0.75, 0.75, 0.75]], "relaxed_in": "r²SCAN", "starting_structure": "a calculated one from the Alexandria database"}, "ground_state": {"method": "r²SCAN", "program": "dft", "energy_above_hull_meV_per_atom": 94, "magnetic_order": "none"}, "notes_on_the_results": {"notes": ["On their own k-mesh, these sums have 0.80 states per eV and atom at the Fermi level."]}, "run_times": {"this_property": ["r²SCAN single point with band energies, 3 runs (4 atoms, 7×7×7 k-mesh): from 13 s (bands at 35 k-points) to 30 s (bands at 320 k-points) on 4 vCPUs (Intel Xeon), summing to 60 s.", "BoltzTraP2, band interpolation and Boltzmann transport, 2 runs (4 atoms, 3 bands): 7 s (35 irreducible k-points) and 7 s (72 irreducible k-points) on 4 vCPUs (AMD EPYC).", "Together these used 4.9 vCPU-minutes."]}}